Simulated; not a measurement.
{"step": "Mo(CH2CHCH2)Cp(CO)2* + O* → Mo(CH2CHCH2)(CO)2* + cyclo[CH(O)CHCHCHCH]*", "abbreviations": {"Cp": "cyclopentadienyl, C5H5"}, "face": "Mo(321)", "about": "Part of a network of reactions for the thermal atomic layer deposition of Mo on itself. The slab was cut from the crystal at rev-vdW-DF2's lattice (a = 3.149 Å), and is 8.2 Å thick, with its lowest 45% of atoms held. It has narrow (110) terraces, between close-packed steps. In rev-vdW-DF2's tests of this slab with Cl, CO and an adatom, a finer k-mesh than the energies' moved an energy of adsorption by up to 0.02 eV (0.9%), a wider cell (where the site was the same) by 0.010 eV (0.5%), and more held layers by 0.007 eV (0.4%), where the percentages are of those energies' mean size.", "method": "Plane-wave PAW DFT in our DFT code. rev-vdW-DF2 made the structures and vibrations, from starts that learned potentials proposed, and r²SCAN+rVV10, optB88-vdW and RPBE are single points on those structures. optB88-vdW is close kin to rev-vdW-DF2, so their agreement shows little, and RPBE has no dispersion, so it binds large fragments too weakly. A star marks what is adsorbed. Each fragment is alone in its cell on a clean face, where a film that grows is crowded and rough. Energies are electronic, with no zero-point energy unless they say so. The slab is Mo99, with its lowest 45 atoms held, in a cell of 1.67 nm² by 25 Å, with a dipole correction. Its k-mesh is 2×2 shifted for structures and 2×2 shifted for energies, which are extrapolated from a Gaussian smearing of 0.2 eV. Each energy had a search for lower electronic states. rev-vdW-DF2's also tested for a magnet, and the other methods have spin only where it found one. Wavenumbers are with the slab held still, so by the reduced mass the stretch of a bond to one of its atoms is too low, by up to about half where that atom is much the lighter. Reactants and products are each at their lowest found, and apart, from runs that aren't among those timed here. For a metal complex that any cycle doses, a whole silane, H2, O2, O3 and N2O, that is only among the forms in which it lands from the gas. Atoms count as bonded within 1.22 times the sum of their covalent radii plus 0.1 Å, and hollows of different stacking aren't told apart.", "search": "The learned potential PET-MAD began 64 scans, and refined the lowest. Another learned potential climbed from 32 copies of the lowest tops. A second search began from a low pose of Mo(CH2CHCH2)Cp(CO)2* that DFT had relaxed. DFT tried 3 of the lowest paths, and a lower one may exist. Moves between sites and conformers are taken to be faster than the step. One calculator jumped between all these structures, which is the likely cause of any warning on its trajectory's energy.", "known_errors": ["Against 15 barriers of small molecules on Ru, Rh, Ir and NiAl, derived from measurements (three are those of functionals that match molecular beams, one of them RPBE), the mean absolute error was 0.41 eV (46% of the mean size) in rev-vdW-DF2, 0.50 (55%) in r²SCAN+rVV10, 0.35 (39%) in optB88-vdW and 0.16 (18%) in RPBE. On average rev-vdW-DF2 put the 7 from the gas 0.56 eV (77%) too low, the 5 splittings on the surface 0.29 eV (31%) too low and the 3 recombinations 0.28 eV (22%) too high. In rev-vdW-DF2, 29 differences between them of over 0.2 eV (0.87 on average) were 58% off, and 86% had the right sign. So rev-vdW-DF2 missed our pass mark (0.2 eV and 25%, with differences under 50% off and 85% right in sign). RPBE met it. Trends between faces are barely tested. No measured case had a halogen, a precursor or a large ligand, or was on Mo or a silicide.", "In all 26 whole reactions that were checked against tabulated enthalpies (of metal halides, carbonyls and RuO₄), all four methods put the way from the gaseous precursor to the film too far uphill, by a mean 1.6 to 1.9 eV a molecule (47% to 57% of the mean size). Their spread doesn't show this error, and how it's shared among the steps is unknown.", "A random 162 steps were searched again on PET-MAD alone, about three times as hard and from another seed. In rev-vdW-DF2 its top was over 0.1 eV lower (about 14% of a typical barrier) in 24, and that much higher in 11. Only 10 of the lower ones were converged saddles that lead to the products, and those were at most 0.5 eV lower.", "As a test of the program alone, VASP made r²SCAN+rVV10 single points on the same structures for 1099 steps of smaller fragments without spin. Its barriers differed from our DFT code's by a mean 0.004 eV (0.6% of their mean size), and by at most 0.03."], "outcome": "On the lowest proposed path DFT couldn't converge this step's saddle, so the barrier is only an estimate, which may be too high or too low. The top is no stationary point: DFT relaxed it with its reacting coordinates held where PET-MAD's path was highest, and with springs on any other bond within the adsorbate that was about to part. ", "reaction_energy_eV": {"rev-vdW-DF2": 0.43, "r²SCAN+rVV10": 0.33, "optB88-vdW": 0.36, "RPBE": -0.01, "range": "0.44 eV, 156% of their mean size (0.10 eV without RPBE)", "signs": "too near zero to tell"}, "in_rev-vdW-DF2": {"apart": {"Mo(CH2CHCH2)Cp(CO)2*": "Mo to 6 Mo; C to 3 Mo (×3); H to 1 Mo (×3); C to 1 Mo (×6); C to 2 Mo; O to 1 Mo (×2)", "O*": "O to 3 Mo", "Mo(CH2CHCH2)(CO)2*": "Mo to 6 Mo; C to 1 Mo; C to 2 Mo; C to 4 Mo; O to 2 Mo (×2); C to 3 Mo", "cyclo[CH(O)CHCHCHCH]*": "O to 2 Mo; C to 1 Mo (×2); C to 2 Mo (×3)"}, "at_the_top": {"bonds_to_the_slab_Å": {"Mo1–Mo(s)": [2.57, 2.6, 2.85, 2.87, 3.05, 3.06], "C2–Mo(s)": [2.24, 2.31, 2.42], "H3–Mo(s)": [2.07], "H4–Mo(s)": [1.97], "C5–Mo(s)": [2.56], "C7–Mo(s)": [2.43], "H9–Mo(s)": [2.05], "C10–Mo(s)": [2.61], "C12–Mo(s)": [2.36, 2.44], "C14–Mo(s)": [2.28], "C16–Mo(s)": [2.39, 2.5], "C18–Mo(s)": [2.22], "C20–Mo(s)": [2.13, 2.33, 2.37], "O21–Mo(s)": [2.1], "C22–Mo(s)": [2.23, 2.31, 2.64], "O23–Mo(s)": [2.21], "O24–Mo(s)": [2.12, 2.17, 2.2]}, "own_bonds_Å": {"C2–H3": 1.14, "C2–H4": 1.19, "Mo1–C5": 2.45, "C2–C5": 1.48, "Mo1–C7": 2.22, "C5–C7": 1.45, "C7–H9": 1.16, "C10–C12": 1.53, "C12–C14": 1.5, "C14–C16": 1.48, "C10–C18": 1.48, "C16–C18": 1.49, "Mo1–C20": 2.18, "C20–O21": 1.31, "Mo1–C22": 2.1, "C22–O23": 1.26, "C10–O24": 1.67}, "bader_charge_e": -4.07, "bader_charges_e": {"Mo1": 0.74, "C2": -0.51, "C5": -0.16, "C7": -0.36, "C10": 0.22, "C12": -0.32, "C14": -0.22, "C16": -0.25, "C18": -0.23, "C20": -0.09, "O21": -1.08, "C22": 0.18, "O23": -1.12, "O24": -1.03}, "work_function_eV": {"clean": 4.46, "with_it": 4.06}, "d_band_centre_of_the_bonded_atoms_when_clean_eV": -0.19, "largest_move_of_a_slab_atom_Å": 0.34, "structure_Å": "Mo1 0.00 0.00 0.82; C2 -3.20 -1.24 0.65; H3 -4.23 -1.26 1.15; H4 -2.95 -2.39 0.54; C5 -2.20 -0.73 1.61; H6 -2.57 -0.03 2.36; C7 -1.08 -1.58 1.95; H8 -0.65 -1.40 2.96; H9 -1.32 -2.71 1.87; C10 4.02 -3.32 1.90; H11 4.75 -3.55 2.68; C12 3.36 -4.56 1.28; H13 3.85 -5.51 1.48; C14 1.90 -4.48 1.63; H15 1.43 -5.32 2.15; C16 1.63 -3.10 2.06; H17 0.90 -2.91 2.86; C18 2.92 -2.36 2.12; H19 3.05 -1.57 2.86; C20 1.75 1.26 0.50; O21 2.37 2.13 1.25; C22 -1.02 1.79 1.23; O23 -1.71 2.49 2.02; O24 5.08 -2.50 0.90; Mo(s) 2.06 0.36 -1.41; Mo(s) -0.35 -1.03 -1.51; Mo(s) -0.08 2.05 -0.77; Mo(s) -2.42 0.52 -0.62; Mo(s) -0.09 -3.00 0.25; Mo(s) 2.12 -1.78 0.14; Mo(s) -2.68 -2.39 -1.41; Mo(s) -4.88 -0.69 -0.73; Mo(s) 4.20 -3.58 -0.69; Mo(s) 1.86 -4.76 -0.63; Mo(s) 2.37 3.25 -0.53; Mo(s) -2.05 3.53 0.10; Mo(s) 6.57 -2.18 -0.69; Mo(s) 4.61 -0.58 0.01"}}, "notes": ["Whatever has over nine atoms other than H is in a wider cell than the rest. Each energy is taken against its own cell's clean slab."], "doubts": ["Some of these results are doubtful; see the notes after them."], "notes_on_the_results": {"doubts": ["Mo(CH2CHCH2)Cp(CO)2* has a ring that lies on the slab, and holds its Mo by only one carbon, so it's well on the way to splitting."]}, "run_times": ["a search for a fragment's poses with the learned potential PET-MAD (122 atoms): 4,320 s on 16 vCPUs (Intel Xeon).", "a search for a step's saddles with the learned potential PET-MAD, 2 runs (123 atoms): 4,267 to 5,151 s each on 16 vCPUs (AMD EPYC, Intel Xeon).", "rev-vdW-DF2 search for a saddle and its ends in our DFT code, with the learned potential PET-MAD choosing the steps, 2 runs (123 atoms): 7,298 to 13,491 s each on 16 vCPUs (AMD EPYC, Intel Xeon).", "rev-vdW-DF2 relaxation of a slab in our DFT code (99 atoms): 82 s on 16 vCPUs (AMD EPYC).", "rev-vdW-DF2 single point on a slab in our DFT code, with a search for lower electronic states, 3 runs (99 to 123 atoms): 57 to 940 s each on 16 vCPUs (AMD EPYC, Intel Xeon).", "r²SCAN+rVV10 single point on a slab in our DFT code, with a search for lower electronic states, 2 runs (99 to 123 atoms): 197 to 584 s each on 16 vCPUs (AMD EPYC, Intel Xeon).", "optB88-vdW single point on a slab in our DFT code, with a search for lower electronic states, 2 runs (99 to 123 atoms): 90 to 104 s each on 16 vCPUs (AMD EPYC, Intel Xeon).", "RPBE single point on a slab in our DFT code, with a search for lower electronic states, 2 runs (99 to 123 atoms): 51 to 155 s each on 16 vCPUs (AMD EPYC, Intel Xeon).", "searches for saddles and their ends with a learned potential, and not DFT (123 atoms): 24 s on one shared H100.", "rev-vdW-DF2 relaxation of a held top in our DFT code, with the learned potential PET-MAD choosing the steps (123 atoms): 176 s on 16 vCPUs (AMD EPYC).", "rev-vdW-DF2 force constants of an adsorbate by finite differences in our DFT code, 4 runs (123 atoms): 1,219 to 1,607 s each on 16 vCPUs (AMD EPYC, Intel Xeon)."]}